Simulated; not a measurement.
{"what": "The least recoil energy that knocks SiHF₂ off a surface, as in sputtering and in the ion step of plasma atomic layer etching", "surface": "Si(110), with one H on each top Si atom, then modified (added HF: 2 in the cell, or 1.6 per nm²)", "kick": "It's given to the group SiHF₂, led by its Si, along the outward normal. All its atoms get the same velocity, whereas a real collision usually hits one. Of a recoil of the Si alone, only 42% would be the motion of the group as a whole, so its threshold could be quite different.", "series": "Other records change the material, its ending, the modifier, its coverage, the kicked atoms or the angle.", "method": "Born–Oppenheimer molecular dynamics in plane-wave PAW DFT, with r²SCAN in VASP, a cutoff of 400 eV and no dipole correction. It has a shifted 2×2 mesh, Gaussian smearing of 0.08 eV, whose free energy it follows, and the PAW files F, H and Si.", "search": "The kicked atoms are given one common velocity, and the rest start still, at 0 K. Velocity Verlet moves them on VASP's forces, with no thermostat and a time step that keeps each move under about 0.1 Å. As bonds stretch, the electrons are solved again from spin-polarised starts, and a lower state is taken. A trial near the threshold then goes back to about where that state became the lower. The energy that it still gains is added to the outward motion of the kicked atoms and their ligands. A trial ends once the leading atom has turned back, or has come clear, with whatever it carries, by 2.5 Å more than the covalent radii's sum and at least 4 Å, or by 0.8 Å less once it's over the whole slab and pulled by under 0.2 eV/Å. One that does neither in 1.6 ps or 700 steps, or that nears the slab's next image, counts as not leaving. One that is clear counts as leaving if it has energy to spare. That is its kinetic energy along the normal, less the binding that remains and the numerical drift of the total energy, of which a hot molecule, or one with atoms that weren't kicked, is charged only its rise's share. The binding comes from the slab and the fragment calculated apart, each neutral and as it stands. Kicks are tried until one that takes it off and one that doesn't lie within 6%. That assumes that a stronger kick never does less, which can fail where the atom runs into others or can take them with it. Where that seemed likely, a weaker kick was tried too.", "limits": "This is one site and one direction, and counts only the first flight. What leaves is taken to be neutral, and the electrons stay in their lowest state that was found. Their total spin is free to change, which a real flight may be too quick for, and would then cost more. There are no vibrations, which would spread the threshold, and no spin–orbit coupling, which would lower it for a heavy open-shell atom. It isn't the ion energy at which sputtering begins, since an ion passes on only part of its energy, and that has to be turned outwards.", "check_against_measurements": "Three thresholds in r²SCAN were checked against electron-beam damage. A threshold's largest part is the energy to free an atom, which was checked by 24 elements' cohesive energies, without zero-point or spin–orbit terms. In r²SCAN those are a mean of 0.36 eV (6%) off, and the differences between elements 0.51 eV (25%), of which 94% have the right sign. The three thresholds meet the marks that were set beforehand, but those differences miss theirs, of 20%, so a comparison between elemental solids is rough. Si's own cohesive energy is 4.67 eV, 0.2% over its sublimation enthalpy at 298 K (CODATA, 1989). Its bonds to other elements weren't checked.", "slab": "F₂H₂₆Si₆₀, over 125 Å². The slab was cut from the bulk crystal, with 5 atomic layers and an H-capped back. The lowest layer and its H are held. The modified layer is the lowest, in r²SCAN+rVV10 in our DFT code, of those that learned potentials proposed after 5,118 trial structures. A plasma leaves a layer that is less ordered, and often thicker. Its lattice is r²SCAN+rVV10's, from our DFT code. Its free atoms were relaxed in r²SCAN in VASP, to a largest force of 0.04 eV/Å.", "threshold_in_r²SCAN": {"eV": 4.85, "between_eV": [4.722, 4.869], "found": "where the spare energy vanishes, by interpolation", "the_Si_leaves_just_above_it_as": "SiHF₂", "ratio_to_the_frozen_removal_energy": 1.62}, "the_kicked_atoms": {"about": "In r²SCAN, before the kick. Bonds are judged by distance, up to 1.25 times the covalent radii's sum, but none is counted between a compound's cations, and only one for an H on a non-metal. Bader's charges scatter by about 0.1 e between like atoms, and divide a bond between the host's own atoms unreliably.", "kicked_mass_Da": 67.1, "depth_of_the_Si_under_the_highest_atom_Å": 0.91, "bonds_to_the_rest_Å": {"Si–Si": [2.35]}, "bonds_within_the_group_Å": {"Si–H": [1.47], "Si–F": [1.6, 1.6]}, "Bader_charges_e": {"the_kicked_Si": 2.1, "the_whole_group": -0.22, "mean_of_the_atoms_that_hold_it": {"Si": 0.7}}, "the_slab's_gap_on_these_k_points_eV": 2.13}, "frozen_removal_energy": {"about": "The energy to take the kicked atoms far away with every atom frozen, theirs and the slab's, as single points on the r²SCAN structure. The slab and the free atoms are each neutral, and each the lowest that a few starting spins led to. The other methods start from r²SCAN's electronic states, and only rVV10 has long-range dispersion. Nothing relaxes, so it's more than a desorption energy.", "eV": {"r²SCAN": 2.98, "r²SCAN+rVV10": 3.15, "PBEsol": 3.1, "RPBE": 2.59, "HSE06": 2.96}, "the_methods": "agree that it costs energy", "spread_eV": 0.56, "spread_%_of_r²SCAN's": 18.8, "moments_in_r²SCAN_μB": {"free SiHF₂": 1, "the slab that is left": 1.0}}, "trials_in_r²SCAN": [{"kick_eV": 4.476, "outcome": "the Si turned back", "after_fs": 168, "steps_calculated": 112, "highest_rise_of_the_group's_centre_Å": 2.48, "drift_of_the_total_energy_%_of_the_kick": 1.7}, {"kick_eV": 4.722, "outcome": "SiHF₂ comes clear, but would fall back", "after_fs": 168, "steps_calculated": 122, "highest_rise_of_the_group's_centre_Å": 2.78, "kinetic_energy_along_the_normal_eV": 0.02, "binding_that_remains_eV": 0.16, "spare_eV": -0.2, "gained_by_changes_of_spin_state_eV": 0.04, "drift_of_the_total_energy_%_of_the_kick": 1.3}, {"kick_eV": 4.869, "outcome": "SiHF₂ leaves", "after_fs": 151, "steps_calculated": 113, "highest_rise_of_the_group's_centre_Å": 2.95, "kinetic_energy_along_the_normal_eV": 0.2, "binding_that_remains_eV": 0.11, "spare_eV": 0.04, "gained_by_changes_of_spin_state_eV": 0.03, "drift_of_the_total_energy_%_of_the_kick": 1.1}, {"kick_eV": 5.595, "outcome": "SiHF₂ leaves", "after_fs": 103, "steps_calculated": 81, "highest_rise_of_the_group's_centre_Å": 2.9, "kinetic_energy_along_the_normal_eV": 1.41, "binding_that_remains_eV": 0.1, "spare_eV": 1.25, "gained_by_changes_of_spin_state_eV": 0.04, "drift_of_the_total_energy_%_of_the_kick": 1.1}], "the_slowest_flight_that_left": {"about": "In r²SCAN, after the kick of 4.869 eV. The rise, the kinetic energy and the pull are along the normal, for the centre of mass of the kicked atoms with any ligands that hung on them, less any that have broken away. Their moment is that within the PAW spheres, which hold only part of it.", "columns": ["fs", "rise_Å", "kinetic_energy_eV", "the_cell's_potential_energy_eV", "pull_back_eV_per_Å", "moment_μB"], "rows": [[14.8, 0.54, 4.17, 0.65, 2.01, 0.0], [29.8, 1.02, 3.15, 1.42, 2.08, 0.0], [47.8, 1.52, 2.15, 2.23, 1.95, 0.0], [70.3, 2.01, 1.25, 3.11, 1.74, 0.0], [103.3, 2.51, 0.45, 4.07, 1.37, 0.0]], "hardest_pull_eV_per_Å": 2.14, "at_a_rise_of_Å": 0.79, "as_SiHF₂_comes_clear": {"angle_from_the_normal_deg": 14, "kinetic_energy_of_its_sideways_motion_eV": 0.01, "kinetic_energy_of_its_rotation_and_vibration_eV": 0.05, "kinetic_energy_of_the_slab_eV": 0.64, "largest_move_of_an_atom_of_the_slab_Å": 1.34}}, "tests_of_the_method": {"The frozen removal energy in r²SCAN on a Γ-centred 3×3 mesh": {"eV": 2.98, "difference_eV": 0.0, "difference_%": 0.0}}, "structure": {"about": "In Å, with atoms counted from 0.", "cell": [[11.531, 0.0, 0.0], [0.0, 10.872, 0.0], [0.0, 0.0, 26.0]], "symbols": ["Si", "Si", "Si", "Si", "Si", "Si", "Si", "Si", "Si", "Si", "Si", "Si", "H", "H", "H", "H", "H", "H", "H", "H", "H", "H", "H", "H", "Si", "Si", "Si", "Si", "Si", "Si", "Si", "Si", "Si", "Si", "Si", "Si", "Si", "Si", "Si", "Si", "Si", "Si", "Si", "Si", "Si", "Si", "Si", "Si", "Si", "Si", "Si", "Si", "Si", "Si", "Si", "Si", "Si", "Si", "Si", "Si", "Si", "H", "H", "H", "H", "H", "H", "H", "Si", "Si", "Si", "Si", "Si", "Si", "Si", "Si", "Si", "Si", "Si", "H", "H", "F", "H", "H", "H", "H", "H", "F"], "positions": [[9.609, 4.077, 3.214], [9.609, 9.513, 3.214], [1.922, 4.077, 3.214], [1.922, 9.513, 3.214], [5.766, 4.077, 3.214], [5.766, 9.513, 3.214], [7.687, 0.0, 3.214], [7.687, 5.436, 3.214], [0.0, 0.0, 3.214], [0.0, 5.436, 3.214], [3.844, 0.0, 3.214], [3.844, 5.436, 3.214], [9.609, 3.203, 2.0], [9.609, 8.639, 2.0], [1.922, 3.203, 2.0], [1.922, 8.639, 2.0], [5.766, 3.203, 2.0], [5.766, 8.639, 2.0], [7.687, 0.874, 2.0], [7.687, 6.31, 2.0], [0.0, 0.874, 2.0], [0.0, 6.31, 2.0], [3.844, 0.874, 2.0], [3.844, 6.31, 2.0], [0.002, 6.791, 5.128], [0.001, 1.361, 5.124], [3.841, 6.79, 5.127], [3.84, 1.364, 5.123], [7.683, 6.793, 5.125], [7.691, 1.369, 5.119], [9.613, 2.721, 5.122], [9.608, 8.146, 5.121], [1.922, 2.723, 5.141], [1.922, 8.152, 5.128], [5.764, 2.721, 5.135], [5.762, 8.153, 5.122], [1.919, 9.512, 7.049], [1.92, 4.071, 7.082], [5.773, 9.541, 7.018], [5.763, 4.075, 7.067], [9.607, 9.5, 7.038], [9.608, 4.074, 7.043], [0.001, 5.432, 7.05], [-0.007, -0.009, 7.032], [3.843, 5.435, 7.053], [3.837, 0.01, 7.044], [7.684, 5.43, 7.042], [7.699, 0.007, 7.03], [3.842, 1.355, 8.978], [3.873, 6.87, 8.911], [7.675, 6.793, 8.952], [0.01, 6.786, 8.972], [1.919, 8.169, 8.981], [1.897, 2.683, 9.002], [5.792, 8.194, 8.924], [5.762, 2.714, 8.992], [9.612, 8.131, 8.954], [5.782, 9.508, 10.862], [9.608, 9.486, 10.861], [1.927, 9.54, 10.894], [3.869, 10.851, 10.874], [4.732, 4.376, 11.599], [2.951, 4.778, 11.139], [3.918, 11.738, 12.073], [-1.918, 8.619, 12.075], [1.919, 8.66, 12.099], [3.969, 6.063, 10.154], [5.768, 8.605, 12.05], [7.681, 1.344, 8.962], [-0.027, 1.338, 8.954], [9.592, 2.716, 8.962], [5.992, 3.847, 11.041], [9.565, 4.101, 10.856], [1.74, 3.949, 10.981], [1.638, 2.932, 13.102], [7.704, 10.84, 10.871], [7.669, 5.45, 10.869], [-0.021, 10.843, 10.858], [-0.057, 5.423, 10.881], [7.74, 0.812, 12.098], [1.972, 1.513, 13.305], [2.637, 3.789, 14.014], [-0.048, 6.281, 12.101], [6.493, 2.832, 12.008], [-1.99, 3.232, 12.065], [7.702, 6.315, 12.083], [-0.087, 11.731, 12.056], [0.179, 3.145, 13.724]], "held_atoms": [0, 1, 2, 3, 4, 5, 6, 7, 8, 9, 10, 11, 12, 13, 14, 15, 16, 17, 18, 19, 20, 21, 22, 23], "kicked_atoms": [74, 80, 81, 87], "direction_of_the_kick": [0, 0, 1], "moves_of_over_0.2_Å_by_the_end_of_the_trial_at_4.869_eV": {"Si 37": [0.01, -0.07, 0.34], "Si 48": [-0.06, 0.07, 0.2], "Si 51": [0.06, -0.12, 0.25], "Si 53": [0.01, 0.17, 0.61], "H 61": [-0.06, 0.19, -0.26], "H 62": [-0.08, -0.33, 1.29], "H 63": [-0.07, -0.13, 0.16], "H 66": [-0.21, -0.05, 0.06], "Si 69": [0.08, 0.05, 0.2], "Si 73": [-0.14, 0.03, 0.83], "Si 74": [-0.08, 0.13, 3.0], "Si 78": [-0.05, 0.08, 0.44], "H 80": [0.06, 0.22, 3.25], "F 81": [0.0, 0.35, 2.6], "H 82": [-0.39, 0.18, 0.31], "H 83": [-0.24, 0.11, 0.05], "H 86": [0.06, -0.12, 0.15], "F 87": [0.05, 0.26, 3.2]}}, "run_times": ["r²SCAN relaxation in VASP (88 atoms): 375 s on 32 vCPUs (Intel Xeon).", "single point in VASP (r²SCAN), 7 runs (84 to 88 atoms): 98 to 283 s each on 32 vCPUs (AMD EPYC, Intel Xeon).", "single points of a free atom or molecule in VASP, in several spin states (r²SCAN), 4 runs (4 atoms): 45 to 88 s each on 16 vCPUs (AMD EPYC, Intel Xeon).", "a leg of a r²SCAN trajectory in VASP, 7 runs (88 atoms): 612 to 4,722 s each on 32 vCPUs (AMD EPYC, Intel Xeon).", "single points in VASP (r²SCAN, r²SCAN+rVV10, PBEsol, RPBE), 2 runs (84 to 88 atoms): 208 to 316 s each on 32 vCPUs (AMD EPYC, Intel Xeon).", "single points of a free atom or molecule in VASP, in several spin states (r²SCAN, r²SCAN+rVV10, PBEsol, RPBE) (4 atoms): 72 s on 16 vCPUs (Intel Xeon).", "r²SCAN single point in VASP, with Bader's charges by critic2 (88 atoms): 132 s on 32 vCPUs (AMD EPYC).", "single points in VASP (r²SCAN, HSE06), 2 runs (84 to 88 atoms): 731 to 1,529 s each on 32 vCPUs (Intel Xeon).", "single points of a free atom or molecule in VASP, in several spin states (r²SCAN, HSE06) (4 atoms): 70 s on 16 vCPUs (AMD EPYC)."]}